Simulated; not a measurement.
{"formula": "La3NiIr2Sn3", "space_group": "P-62m", "property": "relaxed structure and formation energy", "method": {"name": "r²SCAN", "program": "our DFT code", "known_error": "On alloys and other crystals with few anions or none in our tests, it missed measured formation enthalpies by 0.05 eV per atom and volumes by 1.5% on average. Its competing phases and elements may have used any of our builds. Put on one zero, their energies agreed within 0.13 meV per atom in nine of ten, but about one magnetic run in fifty ended in another state."}, "notes": ["A learned potential took the relaxation's first steps, and DFT finished it. No distortion of lower symmetry was looked for, except any that an order of spins or orbitals brings, so the crystal may be unstable against one.", "The values with spin–orbit coupling rest on a further run, with no atom moved. All the others leave it out. In our tests on six compounds, our DFT code and VASP differed by 0.01 eV per atom on average in the coupling's effect on the formation energy.", "The hull is built from a list of measured and predicted phases of these elements, in the same method. Most of those were relaxed by a learned potential and then loosely by DFT, which in a few left the potential's cell as it was.", "In our tests the cohesive energies of 22 transition metals missed by 0.4 eV per atom on average, and a compound carries its elements' errors in proportion.", "The states at the Fermi level are averaged over about 0.1 eV.", "The formation energy is relative to double hcp La, ferromagnetic fcc Ni, fcc Ir and grey Sn.", "Our list of phases has no other structure of this formula, so none was compared.", "r²SCAN puts grey tin, the reference for Sn, about 0.1 eV per atom too far below white tin, the metal (against the real difference in Mehl et al., arXiv:2010.07168). So a metal's formation energy can be about 0.1 eV too high for each Sn atom, as our fit to measured intermetallics also finds, with a wide scatter. That changes its energy above the hull only where elemental Sn is a competing phase."], "values": {"formation_energy_eV_per_atom": -0.804, "energy_above_hull_meV_per_atom": 2, "cohesive_energy_eV_per_atom": 5.3, "band_gap_eV": 0.0, "states_at_fermi_level_per_eV_per_atom": 0.43, "unenhanced_sommerfeld_coefficient_mJ_per_K2_per_mol_of_atoms": 1.02, "density_g_per_cm3": 9.88, "volume_Å3_per_atom": 22.7, "magnetic_order": "none", "formation_energy_with_spin_orbit_eV_per_atom": -0.792, "band_gap_with_spin_orbit_eV": 0.0, "states_at_fermi_level_with_spin_orbit_per_eV_per_atom": 0.44, "dimensions_of_bonding": 3, "is_polar": false, "nearest_neighbours_Å": {"Ni–Sn": 2.76, "Ir–Sn": 2.92, "La–Ir": 3.07}, "neighbours": {"La": "4 Ir at 3.07 Å, 1 Ni at 3.15 Å, 6 Sn (2 at 3.30 and 4 at 3.44 Å) and 4 La at 3.92 Å", "Ni": "6 Sn at 2.76 Å and 3 La at 3.15 Å", "Ir": "3 Sn at 2.92 Å and 6 La at 3.07 Å", "Sn": "2 Ni at 2.76 Å, 2 Ir at 2.92 Å, 2 Sn at 3.16 Å and 6 La (2 at 3.30 and 4 at 3.44 Å)"}, "lowest_mixture_of_other_formulas": [{"formula": "LaIrSn", "space_group": "P-62m", "share_of_atoms": 0.667, "formation_energy_eV_per_atom": -0.883, "structure_is_from": "the Materials Project"}, {"formula": "La4Ni2Sn5", "space_group": "C2/m", "share_of_atoms": 0.213, "formation_energy_eV_per_atom": -0.776, "structure_is_by_analogy": true}, {"formula": "LaNi5", "space_group": "P6/mmm", "share_of_atoms": 0.087, "formation_energy_eV_per_atom": -0.235, "structure_is_from": "the Materials Project"}, {"formula": "La4Sn3", "space_group": "I-43d", "share_of_atoms": 0.034, "formation_energy_eV_per_atom": -0.931, "structure_is_by_analogy": true}], "energy_above_that_mixture_meV_per_atom": 2}, "structure": {"cell": {"a": 7.545, "c": 4.144}, "sites": [["La", "3f", 0.4177, 0, 0], ["Ni", "1a", 0, 0, 0], ["Ir", "2d", "1/3", "2/3", 0.5], ["Sn", "3g", 0.7583, 0, 0.5]], "relaxed_in": "r²SCAN", "before_relaxation": {"source": "a calculated one from the Open Quantum Materials Database", "space_group": "P-62m", "cell": {"a": 7.571, "c": 4.153}, "sites": [["La", "3f", 0.4163, 0, 0], ["Ni", "1a", 0, 0, 0], ["Ir", "2d", "1/3", "2/3", 0.5], ["Sn", "3g", 0.7566, 0, 0.5]]}}, "notes_on_the_results": {"notes": ["The relaxed crystal is itself among the listed phases, one from OQMD.", "No lower state came from starting with parallel or opposed spins."]}, "run_times": {"relaxation_and_ground_state": ["The learned potential PET-OMat, first guess at the structure, which DFT may not use (9 atoms): 9 s on 4 vCPUs (Intel Xeon).", "Our DFT code, r²SCAN single point, 9 runs (9 atoms): from 14 s (324 k-points, light settings) to 26 s (588 k-points) on 4 vCPUs (AMD EPYC), summing to 2.9 min.", "Our DFT code, r²SCAN single point, 3 runs (18 atoms, spin-polarised, light settings): from 18 s (5×5×5 k-mesh) to 42 s (180 k-points) on 16 vCPUs (AMD EPYC), summing to 96 s.", "Our DFT code, r²SCAN relaxation (9 atoms, 225 k-points, 5 steps): 29 s on 4 vCPUs (AMD EPYC).", "Our DFT code, r²SCAN single point with band energies (9 atoms, 270 k-points, bands at 120 k-points): 15 s on 16 vCPUs (AMD EPYC).", "Our DFT code, r²SCAN single point with density of states (9 atoms, 112 k-points, 896-point k-mesh for the density of states): 21 s on 4 vCPUs (AMD EPYC).", "Our DFT code, r²SCAN+SOC single point with density of states (9 atoms, 112 k-points, 896-point k-mesh for the density of states): 25 s on 16 vCPUs (AMD EPYC).", "Together these used 52 vCPU-minutes."]}}